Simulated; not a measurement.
{"formula": "Mn3B4", "space_group": "Immm", "property": "relaxed structure and ground state", "method": {"name": "vdW-DF2", "program": "VASP 6.6.1", "in_general": "The crystal is relaxed with density functional theory in VASP, a plane-wave PAW code, using vdW-DF2, a nonlocal van der Waals functional, with spin. DFT starts from a learned potential's guess (PET-MAD or PET-OMat) where that lies near the starting structure, and from the starting structure too where the guess goes far. A few collinear magnetic orders are tried wherever a moment survives, and the relaxation keeps the starting symmetry unless such an order lowers it. All this is at 0 K, for perfectly ordered crystals, without zero-point energy, spin–orbit coupling or a Hubbard U. VASP gives the energies, forces and stresses, and our own optimiser moves the atoms and the cell, with the stress corrected for the finite cutoff.", "caveats": ["This functional's exchange is a GGA's, which makes a magnetic insulator's gap far too narrow, or closes it. In our test rev-vdW-DF2 gave NiCl₂ 1.0 eV, where HSE06 gave 4.2."]}, "notes": ["This functional's exchange is a GGA's, which makes a magnetic insulator's gap far too narrow, or closes it. In our test rev-vdW-DF2 gave NiCl₂ 1.0 eV, where HSE06 gave 4.2."], "values": {"volume_Å3_per_atom": 8.31, "density_g_per_cm3": 5.94, "formation_energy_eV_per_atom": -0.252, "band_gap_eV": 0.0, "magnetic_order": "ferrimagnetic", "net_spin_moment_μB_per_formula_unit": 2.18, "largest_atomic_spin_moment_μB": 1.74}, "structure": {"cell": {"a": 2.977, "b": 3.064, "c": 12.763}, "sites": [["Mn", "2a", 0, 0, 0], ["Mn", "4j", 0.5, 0, 0.185], ["B", "4i", 0, 0, 0.4328], ["B", "4j", 0.5, 0, 0.3575]], "relaxed_in": "vdW-DF2", "starting_structure": "a measured one from the Crystallography Open Database", "before_relaxation": {"space_group": "Immm", "cell": {"a": 2.96, "b": 3.032, "c": 12.86}, "sites": [["Mn", "2a", 0, 0, 0], ["Mn", "4j", 0.5, 0, 0.186], ["B", "4i", 0, 0, 0.443], ["B", "4j", 0.5, 0, 0.371]]}}, "measured": ["Measured at an unlisted temperature: a = 2.960 Å, b = 3.032 Å and c = 12.860 Å (Acta Chemica Scandinavica, 1950; COD 1511484). The relaxed volume is 0.9% larger. Only the cell is compared, since that entry's coordinates are uncertain."], "notes_on_the_results": {"notes": ["Relaxed Mn₃B₄: space group Immm, 7 atoms in the primitive cell, 8.31 Å³ per atom, 5.94 g/cm³", "Neighbours: Mn1 has 12 B (8 at 2.30 and 4 at 2.38 Å) and 8 Mn (4 at 2.79, 2 at 2.98 and 2 at 3.06 Å). Mn2 has 7 B (2 at 2.15 and 5 at 2.20 Å) and 10 Mn at 2.70 to 3.06 Å. B1 has 3 B (1 at 1.71 and 2 at 1.77 Å) and 6 Mn (2 at 2.15 and 4 at 2.30 Å). B2 has 2 B at 1.77 Å (114° apart) and 7 Mn (5 at 2.20 and 2 at 2.38 Å).", "DFT ends in this structure both from the starting structure and from a learned potential's guess.", "Formation energy: −0.252 eV per atom, from antiferromagnetic γ-Mn (space group I4/mmm, not its usual form) and α-rhombohedral B (space group R-3m).", "Magnetism: ferrimagnetic, with a net moment of 2.18 μB per formula unit (μ₀M = 0.436 T). Spins are parallel out to 2.70 Å, and opposed in all of the Mn1–Mn2 pairs at 2.79 Å and in none of the Mn1–Mn1 pairs at 2.98 Å. The moments within atomic spheres, whose radii are about 0.4 of each atom's shortest bond and so grow with it, are Mn1 −1.42, Mn2 1.74, B2 −0.04 μB.", "This is the lowest state found from 18 collinear starts. On the structure relaxed from parallel spins, rougher runs with fewer k-points give the states these energies in meV per Mn, by the share of pairs that are opposed: this order (none of Mn2–Mn2 at 2.69 Å and all of Mn1–Mn2 at 2.83 Å), −8.3; parallel, 0; none of Mn2–Mn2 at 2.69 Å and half of Mn1–Mn2 at 2.83 Å, +1.4; all of Mn2–Mn2 at 2.69 Å and all of Mn1–Mn2 at 2.83 Å, +68. With each relaxed and with the full k-points, this state lies 13.9 meV per Mn below parallel spins. The list leaves out further states, from +74 up.", "Band gap (vdW-DF2): none, so it is a metal. The density of states at the Fermi level, averaged over about 0.1 eV, is 0.38 per eV per atom. Its spin polarisation is 24%, in favour of the minority spin."]}, "run_times": {"this_calculation": ["VASP, vdW-DF2 single point, 27 runs: from 38 s (7 atoms, 72 k-points, spin-polarised, light settings) to 5.1 min (14 atoms, 200 k-points, spin-polarised, light settings) on 16 vCPUs, summing to 50 min.", "The learned potential PET-OMat, finite-difference Hessian to precondition DFT's relaxation, 8 runs: from 9 s to 14 s (both of those: 7 atoms) on 4 vCPUs (AMD EPYC), summing to 90 s.", "VASP, vdW-DF2 relaxation, 8 runs: from 2.6 min (7 atoms, 384 k-points, spin-polarised, 4 steps) to 8.7 min (14 atoms, 200 k-points, spin-polarised, 4 steps) on 16 vCPUs, summing to 39 min.", "VASP, vdW-DF2 single point with band energies (7 atoms, 800 k-points, bands at 296 k-points, spin-polarised): 2.8 min on 16 vCPUs (AMD EPYC).", "Together these used 24 vCPU-hours."]}}